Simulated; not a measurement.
{"formula": "Li5CrF8", "space_group": "Cmmm", "property": "effective masses", "method": {"name": "r²SCAN+U without spin–orbit coupling or phonons, as the bare bands' conductivity masses, averaged over each edge's carriers at 300 K", "program": "The DFT code and BoltzTraP2 26.3.1"}, "notes": ["A carrier's mass is the harmonic mean over directions.", "The distance to the next band is the least at one k-point, among the states within 0.1 eV of the edge.", "A density-of-states mass is that of one band with both spins which would hold as many carriers.", "The moments are held in their order, which a real crystal may have lost at 300 K. Another order, even of nearly the same energy, can halve or double a heavy mass.", "Values are capped at 50 mₑ. A heavier mass is only rough, and the interpolation's noise can make it far too light.", "These masses can depend strongly on the U, and with the same U two codes differed by a quarter in one of our tests. Real carriers in such a crystal may hop as small polarons, which are left out.", "Coordinates of k are in the reciprocal axes of the conventional cell.", "The remaining notes are on the crystal's structure and ground state.", "In our tests on five chlorides and bromides, the gap in r²SCAN with a U was up to 1.5 eV too narrow. We have tested no fluoride, whose gap may be several eV too narrow.", "r²SCAN+U can choose the wrong magnetic order, or give one to a crystal that really has none."], "caution": "Some of these results are doubtful; see the notes after them.", "structure": {"cell": {"a": 5.707, "b": 8.192, "c": 5.849}, "sites": [["Li", "2a", 0, 0, 0], ["Li", "8m", 0.25, 0.25, 0.2253], ["Cr", "2d", 0, 0, 0.5], ["F", "4i", 0, 0.2342, 0], ["F", "4j", 0, 0.2329, 0.5], ["F", "8o", 0.2258, 0, 0.2608]], "relaxed_in": "r²SCAN+U (U = 1 eV on Cr)", "starting_structure": "a calculated one from the Open Quantum Materials Database"}, "values": {"electron_mass_mₑ": 11, "electron_masses_by_direction_mₑ": {"along c": 8.5, "along a": 9.9, "along b": 16}, "electron_density_of_states_mass_mₑ": 6.5, "effective_density_of_conduction_states_at_300_K_per_cm3": 4.1e+20, "conduction_bottom_at": "zone-boundary point k = (0, 1, 0)", "distance_to_the_next_conduction_band_of_its_spin_eV": 0.02, "distance_to_the_conduction_bottom_of_the_other_spin_eV": 0.67, "hole_mass_mₑ": 36, "hole_masses_by_direction_mₑ": {"along a": 13, "along c": "over 50", "along b": "over 50"}, "hole_density_of_states_mass_mₑ": 20, "effective_density_of_valence_states_at_300_K_per_cm3": 2.3e+21, "valence_top_at": "zone-boundary point k = (0.5, 0.5, 0.5)", "distance_to_the_next_valence_band_of_its_spin_eV": 0.04, "distance_to_the_valence_top_of_the_other_spin_eV": 2.13}, "ground_state": {"method": "r²SCAN+U", "program": "dft", "energy_above_hull_meV_per_atom": 41, "magnetic_order": "ferromagnetic", "kind_of_order_is_decided_in_this_method": false}, "notes_on_the_results": {"notes": ["Holes, whose edge lies at the zone-boundary point k = (0.5, 0.5, 0.5): 13.2 mₑ along a, 170 along c and 1200 along b, with a harmonic mean of 36.4. Their density-of-states mass, that of one band with both spins which would hold as many carriers as all their valleys do, is 20.2 mₑ. At the edge's own wavevector, the next band of its spin lies 0.19 eV lower. Among the states within 0.1 eV of the edge, that vertical distance falls to about 0.04 eV. The other spin's edge lies about 2.13 eV lower.", "The remaining notes are on the crystal's structure and ground state.", "The magnetic order is undecided, since the lowest states are too close to rank with confidence.", "The gap depends on the order: in r²SCAN+U and on the same k-points, another state, with opposed spins and no net moment, has a gap that is 0.07 eV wider."], "on_the_method": {"known_error": "We have no test on magnets or on bands as narrow as its electrons' and holes', whose masses depend strongly on the functional and the U, and whose real carriers often hop as small polarons."}}, "run_times": {"this_property": ["r²SCAN+U single point with band energies, 4 runs (14 atoms, 360 k-points, spin-polarised): from 12 s (bands at 78 k-points) to 28 s (bands at 217 k-points) on 16 vCPUs (Intel Xeon), summing to 89 s.", "BoltzTraP2, band interpolation and Boltzmann transport (14 atoms, 5 bands, 255 irreducible k-points): 5 s on 4 vCPUs (AMD EPYC).", "Together these used 24 vCPU-minutes."]}}